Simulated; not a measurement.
{"formula": "WMoSe4", "space_group": "P-6m2", "property": "lattice thermal conductivity", "of": {"temperature_K": 300}, "method": {"name": "the phonons' Boltzmann equation with three-phonon, four-phonon and isotope scattering, and wave-like tunnelling between branches, on forces from r²SCAN+rVV10", "program": "The DFT code, phono3py 4.13 and FourPhonon 1.3, with our own scripts for the force constants", "known_error": "In our test of r²SCAN+rVV10 near 300 K on 14 crystals of layers or chains, and none of molecules, it was typically a factor of 1.4 from the measured value, and mostly too high."}, "notes": ["W and Mo are ordered here on sites with like surroundings, over which a real sample may mix them at random. The conductivity is the ordered model's. Scattering by disorder is left out, so the disordered alloy's may be several times lower, above all where it mixes unlike masses.", "The conductivity is a mean over directions, for the perfect lattice as it is at 0 K, whether or not that survives to this temperature.", "The force constants were fitted to the forces in 124 randomly displaced supercells, with Born charges found by perturbation theory with r²SCAN.", "Across weak bonds the value is the least sure: in three layered crystals, other random supercells moved it by 11 to 24%, and the ratio of the best direction to the worst by up to 37%.", "The strongest bonds set the cubic forces' share, which says little of a loosely held atom.", "The carriers' medians are weighted by the heat that each mode carries, and that of the free path needn't be the product of the other two. These medians follow whichever modes still carry the heat, so more scattering can raise them.", "The carriers' speed along a direction is only its part that way, and the figures that name no direction are of the mean.", "Branches are counted from the lowest at each wavevector.", "The phonons' mesh has 2,205 wavevectors, and a listed mode's share of the heat is that of all its equivalent wavevectors together. The modes nearest Γ also stand for the longer waves that the mesh misses, so their shares, and those of the lowest frequencies, depend on the mesh.", "The grains' walls are taken to scatter every phonon.", "Wavevectors q are in the reciprocal axes of the conventional cell.", "The values leave out spin–orbit coupling."], "caution": "The crystal's structure or ground state is in some doubt; see the notes after the results.", "structure": {"cell": {"a": 3.305, "c": 13.125}, "sites": [["W", "1a", 0, 0, 0], ["Mo", "1d", "1/3", "2/3", 0.5], ["Se", "2h", "1/3", "2/3", 0.1267], ["Se", "2i", "2/3", "1/3", 0.3737]], "relaxed_in": "r²SCAN+rVV10", "starting_structure": "a calculated one from the Open Quantum Materials Database"}, "values": {"conductivity_W_per_m_K": 35, "conductivity_by_axis_W_per_m_K": {"a": 52, "b": 52, "c": 1.4}, "isotopically_pure_conductivity_W_per_m_K": 38, "conductivity_in_100_nm_grains_W_per_m_K": 15, "lattice_thermal_diffusivity_mm2_per_s": 19, "isochoric_heat_capacity_MJ_per_m3_K": 1.84, "heat_carriers": {"median_free_path_nm": 140, "median_speed_km_per_s": 2.7, "median_lifetime_ps": 44, "percent_of_heat_capacity_that_carries_half_the_heat": 3.7}, "heat_carriers_along_the_best_direction": {"median_speed_km_per_s": 2.3, "median_lifetime_ps": 43, "percent_of_heat_capacity_that_carries_half_the_heat": 2.3}, "heat_carriers_along_the_worst_direction": {"median_speed_km_per_s": 1.4, "median_lifetime_ps": 110, "percent_of_heat_capacity_that_carries_half_the_heat": 0.09}, "frequency_below_which_heat_is_carried_cm-1": {"50%": 66, "90%": 115}, "percent_of_heat_by_frequency_cm-1": {"0 to 20": 4, "20 to 40": 19, "40 to 60": 21, "60 to 80": 18, "80 to 100": 17, "100 to 120": 12, "120 to 140": 4, "over 140": 3}, "percent_of_heat_by_branch": {"1": 17, "2": 17, "3": 16, "4": 15, "5": 20, "6": 13, "7 to 18": 2}, "modes_that_carry_the_most_heat": [{"branch": 4, "at": "q = (1/21, 0, 1/5)", "equivalent_wavevectors": 12, "frequency_cm-1": 28, "speed_km_per_s": 4.3, "lifetime_ps": 180, "percent_of_heat": 2.8}, {"branch": 3, "at": "q = (1/21, 0, 0)", "equivalent_wavevectors": 6, "frequency_cm-1": 27, "speed_km_per_s": 4.7, "lifetime_ps": 220, "percent_of_heat": 2.3}, {"branch": 5, "at": "q = (2/21, 1/21, 1/5)", "equivalent_wavevectors": 24, "frequency_cm-1": 66, "speed_km_per_s": 3.8, "lifetime_ps": 56, "percent_of_heat": 1.3}, {"branch": 5, "at": "q = (2/21, 0, 1/5)", "equivalent_wavevectors": 12, "frequency_cm-1": 52, "speed_km_per_s": 4.2, "lifetime_ps": 87, "percent_of_heat": 1.2}, {"branch": 5, "at": "q = (2/21, 1/21, 2/5)", "equivalent_wavevectors": 24, "frequency_cm-1": 66, "speed_km_per_s": 3.8, "lifetime_ps": 52, "percent_of_heat": 1.2}, {"branch": 2, "at": "q = (1/21, 0, 1/5)", "equivalent_wavevectors": 12, "frequency_cm-1": 19, "speed_km_per_s": 2.9, "lifetime_ps": 150, "percent_of_heat": 1.1}, {"branch": 5, "at": "q = (2/21, 0, 2/5)", "equivalent_wavevectors": 12, "frequency_cm-1": 52, "speed_km_per_s": 4.0, "lifetime_ps": 79, "percent_of_heat": 1.0}, {"branch": 6, "at": "q = (1/21, 1/21, 2/5)", "equivalent_wavevectors": 12, "frequency_cm-1": 52, "speed_km_per_s": 4.5, "lifetime_ps": 64, "percent_of_heat": 1.0}], "heat_capacity_weighted_anharmonic_linewidth_percent_of_frequency": 0.26, "cubic_forces_at_classical_thermal_displacements_percent_of_harmonic": 12, "four_phonon_percent_of_heat_carrying_phonons_scattering": 2, "tunnelling_percent_of_conductivity": 0}, "ground_state": {"method": "r²SCAN+rVV10", "program": "dft", "energy_above_hull_meV_per_atom": 3, "magnetic_order": "none"}, "notes_on_the_results": {"notes": ["The conductivity would be 3% higher without four-phonon scattering, and 18% lower in the relaxation-time approximation.", "Our own correction for the longest sound waves, which phono3py's mesh samples poorly, gives 4% of the conductivity.", "A separate calculation of its harmonic spectrum, by frozen waves, found no imaginary mode at its own wavevectors.", "The remaining notes are on the crystal's structure and ground state.", "The crystal's relaxation began in space group Amm2 with 6 atoms in the primitive cell, and ended within 0.03 Å of the higher symmetry of space group P-6m2.", "At its size, the gap in r²SCAN+rVV10 is typically 20 to 40% too narrow, by our tests, and can be under half the real one."]}, "run_times": {"this_property": ["Drawing of randomly displaced supercells: 1 s on 4 vCPUs (Intel Xeon).", "r²SCAN+rVV10 single point, 94 runs: from 6 s (24 atoms, 18 k-points) to 43 s (24 atoms, 20 k-points) on 16 vCPUs, summing to 20 min.", "r²SCAN+rVV10 single point, 34 runs: from 13 s (18 atoms, 18 k-points) to 38 s (24 atoms, 15 k-points) on 4 vCPUs, summing to 12 min.", "r²SCAN DFPT permittivity and Born charges with their ground state (6 atoms, 200 k-points, 200-point k-mesh for the density and further k-points of its own for the field's response): 37 s on 16 vCPUs (AMD EPYC).", "phono3py and FourPhonon, phonon Boltzmann transport with three-phonon scattering and randomly sampled four-phonon processes, after a fit of force constants to given forces (6 atoms, 2,205 three-phonon q-points): 4.4 min on 16 vCPUs (AMD EPYC).", "Together these used 7.4 vCPU-hours."]}}